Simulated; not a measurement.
{"film": "amorphous In–Ga oxide (In:Ga = 1:5)", "defect": "one added H", "method": "Plane-wave PAW DFT in VASP 6.6.1, with the potentials In_d, Ga_d_GW, Zn, O and H, at 450 eV, in a periodic amorphous cell of about 72 metal atoms, made self-consistent at the one k-point (¼, ¼, ¼). Each run begins with a rough one in PBEsol, which in a charged cell gives a BRMIX warning, as it starts from neutral atoms. Every run is a single point at a structure that r²SCAN relaxed in our DFT code, in a cell that a learned potential had quenched. A defect's structure is a minimum from a search about one site. It needn't be the lowest there, nor its charge the stable one. The cell has one defect for about 100 O, and a uniform background cancels any charge. Its O are matched to the perfect film's by the least movement, which also names any vacant site, and a distance from the defect is from the nearest of that site and its H. r²SCAN and LAK are meta-GGAs, and HSE06 is a screened hybrid. A quadrupole coupling, as NMR sees it, is C_Q = eQV_zz/h, where V_zz is the largest principal value in size of the electric field gradient at the nucleus, with the atoms at rest and no spin. η is that tensor's asymmetry, from 0 to 1, and near 1 the sign of C_Q means little. Q is 2.85783 for ²H, −25.58 for ¹⁷O, 772 for ¹¹⁵In, 107 for ⁷¹Ga and 122 for ⁶⁷Zn, in mb (Pyykkö, Mol. Phys. 116, 1328, 2018), the last good to 8%. The cores are frozen, so their polarisation is left out. The atoms described are any H, any hydroxyl's O, the nearest metal to any H on metal and, where electrons are trapped, the nearby metal or pair of metals whose spheres gain most s electrons in r²SCAN. Beside an H, those must also match the metals that hold the electrons in our DFT code. If that leaves no O or no metal, the most changed one is added, which is that within 4 Å whose 1s level the defect moves most, up or down. In, Ga and Zn count as bonded to O within 2.65, 2.35 and 2.5 Å, and to H within 2.45, 2.2 and 2.25, and H to O within 1.3.", "film's_making": "The film is modelled by 8 cubic, periodic and stoichiometric cells of 180 atoms, with no surface and no hydrogen of their own. A learned potential cooled each from a melt, at 10 K/ps from 1,900 to 700 K, at no pressure. r²SCAN relaxed the cells to zero pressure, though a cube keeps a shear stress of about 1 GPa, and aged them: it put a vacancy (neutral, and +2) or a proton at each O, or a hydride beside each metal atom, relaxed, undid that and relaxed again, and kept any form that was over 0.04 eV lower with no O–O or metal–metal bond. A wider search can still find lower ones. A sputtered or ALD film isn't made so, and its structure may differ.", "known_errors": "Against PySCF's r²SCAN with all electrons in 11 small molecules, the gradients at In, Ga and Zn were on average 10 to 12% too small with the usual potentials, and 2 to 4% with semicore ones, which free the next s and p shells. With either they were about 4% too small at O, and 3% too large at H. In four cells of amorphous InGaZnO₄, semicore potentials raised In's by 10%, Ga's by 9% and Zn's by 4%. No value here is corrected for that. In five defects' cells with the usual potentials, a cutoff of 600 eV or four k-points moved an element's in r²SCAN by under 1% on average. No larger cell was tried, and no second code has repeated a film.", "lab_check": "Against seven measured couplings of Zn, Ga and O in crystalline oxides and hydroxides, r²SCAN's median miss was 20%, which misses our bar of 15%, LAK's 20% and HSE06's 18%. r²SCAN's were 20 to 26% too small at three Ga, 43% at the one Zn, and up to 17% too large at three O. With semicore potentials, which we tried afterwards, its median miss was 18%. We found none at In or H, or in a film.", "series": "Quadrupole couplings: added H atoms in amorphous In–Ga oxide (In:Ga = 1:5)", "cell": {"name": "cell 7, site 85", "atoms_with_no_defect": "In12 Ga60 O108", "side_Å": 12.94, "film's_density_g/cm³": 5.5}, "charge": "+1", "hydrogen_is": "a hydroxyl", "atoms_within_4_Å_of_the_defect_or_described_below,_by_their_numbers_in_this_cell,_xyz_in_Å": "H 180: 0.00 0.00 0.00; O 167: 0.46 -0.16 0.84; O 170: -1.11 0.60 -1.75; Ga 61: 2.08 0.79 0.51; O 82: -1.48 1.72 1.18; O 74: 2.01 1.06 -1.28; In 1: -2.57 0.40 -0.10; O 144: 0.75 -1.78 -1.76; Ga 49: -0.96 -1.18 -2.25; In 8: -0.04 1.24 2.66; In 2: 0.17 -1.97 2.18; O 128: -2.16 -1.04 1.74; O 163: -2.35 -1.60 -0.98; O 132: 1.68 2.08 1.72; Ga 56: 0.95 -3.13 -0.45; O 85: -0.65 -3.20 0.65; O 141: 1.86 -2.56 1.06; Ga 50: 1.28 1.83 -2.76; O 96: 3.58 -0.23 0.36; O 150: 0.98 -0.51 3.46; Ga 65: -2.46 -2.74 0.77; Ga 44: -1.93 2.15 -2.63; Ga 64: -1.82 3.44 0.64", "nuclei": [{"nucleus": "²H of atom 180", "is": "a hydroxyl's H", "neighbours_(and_how_many_O_each_metal_has)": "nearest O at 0.972 and 2.16 Å; its O has Ga at 1.90 Å (4 O), In at 2.27 Å (6 O), In at 2.35 Å (6 O)", "C_Q_MHz": {"r²SCAN": 0.275, "LAK": 0.275, "HSE06": 0.277}, "η": {"r²SCAN": 0.08, "LAK": 0.08, "HSE06": 0.08}}, {"nucleus": "¹⁷O of atom 167", "is": "a hydroxyl's O", "neighbours_(and_how_many_O_each_metal_has)": "Ga at 1.90 Å (4 O), In at 2.27 Å (6 O), In at 2.35 Å (6 O); H at 0.972 Å", "from_the_defect_Å": 0.97, "in_the_perfect_film": "Ga at 1.82 Å (4 O), In at 2.12 Å (6 O), In at 2.20 Å (6 O)", "moved_from_there_Å": 0.3, "in_the_perfect_film_in_r²SCAN": {"C_Q_MHz": -3.37, "η": 0.35}, "C_Q_MHz": {"r²SCAN": -6.57, "LAK": -6.83, "HSE06": -6.54}, "η": {"r²SCAN": 0.86, "LAK": 0.79, "HSE06": 0.88}}, {"nucleus": "⁷¹Ga of atom 61", "is": "the most changed metal within 4 Å", "neighbours": "O at 1.81, 1.82, 1.82 and 1.90 Å; nearest metal Ga at 2.67 Å", "from_the_defect_Å": 2.28, "in_the_perfect_film": "O at 1.80, 1.82, 1.85 and 1.88 Å; nearest metal Ga at 2.76 Å", "moved_from_there_Å": 0.41, "in_the_perfect_film_in_r²SCAN": {"C_Q_MHz": -19.6, "η": 0.25}, "C_Q_MHz": {"r²SCAN": -20.4, "LAK": -20.5, "HSE06": -21.4}, "η": {"r²SCAN": 0.96, "LAK": 0.98, "HSE06": 0.96}}], "other_atoms_within_4_Å": {"columns": "the atom (and its neighbours), its distance from the defect in Å, C_Q in MHz in the perfect film in r²SCAN, the same here in r²SCAN, LAK and HSE06, and η here in r²SCAN", "rows": ["O 170 (InGa2) 2.16 4.56 4.32 4.11 4.42 0.69", "O 82 (In2Ga) 2.56 5.03 5.52 5.08 5.78 0.07", "O 74 (Ga3) 2.60 5.65 5.62 5.36 5.76 0.76", "In 1 (6 O) 2.61 211 -156 -155 -164 0.82", "O 144 (Ga3) 2.61 6.71 6.71 6.36 6.88 0.23", "Ga 49 (4 O) 2.72 21.9 -23.3 -23.3 24.3 1.00", "In 8 (6 O) 2.93 -132 104 102 109 0.52", "In 2 (6 O) 2.94 225 342 338 359 0.50", "O 128 (In2Ga2) 2.96 -4.95 -4.36 -4.22 -4.46 0.18", "O 163 (InGa3) 3.01 3.14 2.79 2.63 2.86 0.17", "O 132 (InGa2) 3.18 5.08 5.36 4.86 5.64 0.45", "Ga 56 (4 O) 3.30 -16.5 17.3 17.3 18.0 0.94", "O 85 (InGa2) 3.33 -5.42 5.22 4.94 5.39 0.96", "O 141 (InGa2) 3.34 5.67 5.94 5.58 6.12 0.33", "Ga 50 (4 O) 3.55 33.4 32.9 32.9 33.7 0.20", "O 96 (Ga3) 3.60 6.21 6.12 5.74 6.32 0.12", "O 150 (In2Ga, was In3Ga) 3.63 3.16 4.80 4.59 4.96 0.27", "Ga 65 (5 O) 3.76 23.1 21.8 21.9 22.4 0.59", "Ga 44 (5 O) 3.91 12.9 12.8 12.8 13.2 0.61", "Ga 64 (4 O) 3.94 16.6 -16.3 -16.3 -16.9 0.92"]}, "run_times": ["r²SCAN ground state, with core levels and field gradients, in VASP, 2 runs (180 to 181 atoms): 568 to 685 s each on 16 vCPUs (AMD EPYC, Intel Xeon).", "LAK ground state, with core levels and field gradients, in VASP (181 atoms): 1,053 s on 16 vCPUs (AMD EPYC).", "HSE06 ground state, with core levels and field gradients, in VASP (181 atoms): 2,801 s on 16 vCPUs (Intel Xeon)."]}